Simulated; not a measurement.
{"formula": "VO(SO4)", "space_group": "P4/n", "property": "phonon spectrum", "method": {"name": "harmonic phonons by finite displacements in r²SCAN+U+rVV10", "program": "The DFT code for the forces and phonopy 4.13 for the interpolation, with our own scripts for the force constants and sums", "known_error": "In our tests of r²SCAN on magnetic insulators, mostly with a U, the highest optical frequency at Γ, without any longitudinal shift, was typically 1% from the measured one and at worst 35% (17 crystals), and the entropy, which lacks the spins' part, up to 22% too low (4)."}, "notes": ["The force constants are from frozen waves at 6 distinct wavevectors, on a superlattice that is at least 7 Å across.", "The LO–TO splitting is from Born charges and ε∞ found by perturbation theory with PBEsol+U, on the crystal as relaxed in PBEsol+U, with a U of 2.4 eV on V, so the longitudinal modes and the highest frequency are less sure than the rest.", "The optical frequencies at Γ are without the shift of the longitudinal modes.", "The sums over the modes are given whether or not the crystal survives to each temperature, and leave out anharmonicity, thermal expansion and the spins' part.", "An instability between the calculated wavevectors could be missed, as could a weak one to a uniform strain.", "The Debye temperature is that of a Debye spectrum with the same mean frequency, and can lie far from the usual one, which rests on the sound waves.", "The dispersion's lines are in the reciprocal axes of the conventional cell, and run from Γ up to the wave that doubles the primitive cell. A point with * is interpolated, which is least sure for the lowest branches, and can make a real mode imaginary. At ζ = 0 the longitudinal modes have their shift for that direction. On a superlattice under 10 Å across, a low mode with * can be off by half or more, as one was in our test of HfVGe. Here the interpolation may well make the lowest modes too soft.", "Wavevectors q are in the reciprocal axes of the conventional cell.", "The remaining notes are on the crystal's structure and ground state.", "A real form can lie above another if it is made at high pressure or temperature. DFT can also misrank two forms, as r²SCAN puts rutile above anatase, and hcp Co above bcc.", "r²SCAN+U+rVV10 can choose the wrong magnetic order, or give one to a crystal that really has none.", "A U can give moments to a compound with one d electron that really has none, as it does the metal SrVO₃, and VO₂, whose ions really pair."], "caution": "Some of these results are doubtful; see the notes after them.", "values": {"has_imaginary_modes": false, "highest_frequency_cm-1": 1239, "optical_frequencies_at_gamma_cm-1": [133, 133, 141, 148, 172, 214, 214, 219, 219, 225, 230, 297, 297, 309, 309, 398, 398, 402, 402, 432, 471, 537, 548, 601, 601, 615, 615, 661, 673, 928, 928, 1026, 1036, 1074, 1085, 1085, 1106, 1106, 1161], "highest_longitudinal_frequency_at_gamma_cm-1": 1235, "frequencies_at_zone_boundary_cm-1": {"Z": [78, 78, 144, 144, 167, 179, 186, 186, 197, 197, 198, 224, 246, 249, 289, 289, 302, 302, 401, 401, 407, 407, 426, 465, 492, 519, 601, 601, 613, 613, 690, 707, 1014, 1022, 1024, 1051, 1083, 1083, 1090, 1090, 1096, 1197], "X": [90, 90, 95, 95, 165, 165, 176, 176, 206, 206, 215, 215, 234, 234, 302, 302, 366, 366, 386, 386, 407, 407, 457, 457, 552, 552, 598, 598, 612, 612, 677, 677, 928, 928, 1032, 1032, 1077, 1077, 1097, 1097, 1216, 1216], "A": [121, 121, 151, 151, 152, 152, 190, 190, 210, 210, 234, 234, 261, 261, 323, 323, 348, 348, 361, 361, 413, 413, 459, 459, 513, 513, 591, 591, 604, 604, 709, 709, 1022, 1022, 1028, 1028, 1085, 1085, 1097, 1097, 1182, 1182], "M": [128, 128, 131, 131, 157, 157, 169, 169, 218, 218, 229, 229, 234, 234, 321, 321, 365, 365, 377, 377, 405, 405, 470, 470, 569, 569, 589, 589, 606, 606, 679, 679, 928, 928, 1034, 1034, 1067, 1067, 1092, 1092, 1239, 1239], "R": [135, 135, 140, 140, 155, 155, 168, 168, 202, 202, 223, 223, 258, 258, 296, 296, 340, 340, 386, 386, 409, 409, 451, 451, 505, 505, 596, 596, 610, 610, 706, 706, 1020, 1020, 1028, 1028, 1086, 1086, 1095, 1095, 1170, 1170]}, "dispersion_cm-1": {"(ζ, 0, 0)": {"ζ = 0": [0, 0, 0, 133, 133, 141, 148, 172, 214, 215, 219, 219, 225, 230, 297, 297, 309, 327, 398, 398, 402, 432, 471, 494, 537, 548, 601, 615, 615, 615, 661, 673, 928, 928, 1026, 1036, 1074, 1085, 1106, 1106, 1161, 1235], "ζ = 1/4*": [43, 49, 106, 123, 131, 163, 166, 172, 202, 208, 216, 226, 228, 231, 298, 307, 319, 339, 393, 402, 402, 441, 458, 471, 542, 554, 596, 608, 613, 614, 670, 674, 928, 928, 1027, 1035, 1071, 1090, 1095, 1104, 1182, 1232], "ζ = 1/2": [90, 90, 95, 95, 165, 165, 176, 176, 206, 206, 215, 215, 234, 234, 302, 302, 366, 366, 386, 386, 407, 407, 457, 457, 552, 552, 598, 598, 612, 612, 677, 677, 928, 928, 1032, 1032, 1077, 1077, 1097, 1097, 1216, 1216]}, "(ζ, ζ, 0)": {"ζ = 0": [0, 0, 0, 133, 133, 141, 148, 172, 214, 215, 219, 219, 225, 230, 297, 297, 309, 327, 398, 398, 402, 432, 471, 494, 537, 548, 601, 615, 615, 615, 661, 673, 928, 928, 1026, 1036, 1074, 1085, 1106, 1106, 1161, 1235], "ζ = 1/4*": [61, 105, 123, 136, 149, 152, 168, 174, 200, 206, 212, 224, 229, 240, 308, 314, 325, 343, 388, 393, 403, 449, 449, 478, 548, 560, 597, 605, 607, 610, 668, 676, 928, 928, 1028, 1035, 1069, 1086, 1091, 1102, 1199, 1235], "ζ = 1/2": [128, 128, 131, 131, 157, 157, 169, 169, 218, 218, 229, 229, 234, 234, 321, 321, 365, 365, 377, 377, 405, 405, 470, 470, 569, 569, 589, 589, 606, 606, 679, 679, 928, 928, 1034, 1034, 1067, 1067, 1092, 1092, 1239, 1239]}, "(0, 0, ζ)": {"ζ = 0": [0, 0, 0, 133, 133, 141, 148, 172, 214, 214, 219, 219, 225, 239, 297, 297, 309, 309, 398, 398, 402, 402, 432, 471, 537, 548, 601, 601, 615, 615, 661, 681, 928, 978, 1026, 1036, 1074, 1085, 1085, 1106, 1106, 1200], "ζ = 1/4*": [59, 59, 82, 147, 147, 169, 171, 193, 193, 206, 206, 209, 236, 241, 292, 292, 307, 307, 400, 400, 405, 405, 429, 468, 513, 533, 601, 601, 614, 614, 679, 696, 975, 1005, 1025, 1038, 1084, 1084, 1085, 1098, 1098, 1198], "ζ = 1/2": [78, 78, 144, 144, 167, 179, 186, 186, 197, 197, 198, 224, 246, 249, 289, 289, 302, 302, 401, 401, 407, 407, 426, 465, 492, 519, 601, 601, 613, 613, 690, 707, 1014, 1022, 1024, 1051, 1083, 1083, 1090, 1090, 1096, 1197]}}, "density_of_states": {"bin_width_cm-1": 100, "percent_of_modes": [2, 18, 14, 13, 10, 8, 10, 2, 0, 3, 16, 4, 2]}, "mean_frequency_cm-1": 520, "mean_frequency_by_element_cm-1": {"V": 332, "S": 689, "O": 524}, "debye_temperature_of_the_mean_frequency_K": 998, "widest_gap_cm-1": 219, "branch_groups": [{"branches": 14, "range_cm-1": [0, 261], "kinetic_energy_percent": {"O": 67, "V": 21, "S": 12}}, {"branches": 12, "range_cm-1": [289, 569], "kinetic_energy_percent": {"O": 77, "V": 19}}, {"branches": 4, "range_cm-1": [589, 615], "kinetic_energy_percent": {"O": 73, "S": 23}}, {"branches": 2, "range_cm-1": [661, 709], "kinetic_energy_percent": {"O": 78, "S": 18}}, {"branches": 4, "range_cm-1": [928, 1051], "kinetic_energy_percent": {"O": 87, "V": 12}}, {"branches": 6, "range_cm-1": [1067, 1239], "kinetic_energy_percent": {"O": 58, "S": 42}}], "zero_point_energy_meV_per_atom": 96.7, "vibrational_free_energy_meV_per_atom": {"50 K": 97, "100 K": 96, "200 K": 89, "298 K": 77, "600 K": 8, "1000 K": -133}, "vibrational_entropy_J_per_K_mol_atoms": {"50 K": 0.7, "100 K": 3.3, "200 K": 9.4, "298 K": 14.9, "600 K": 27.9, "1000 K": 39.4}, "isochoric_heat_capacity_J_per_K_mol_atoms": {"50 K": 1.8, "100 K": 5.9, "200 K": 11.9, "298 K": 15.7, "600 K": 21.2, "1000 K": 23.4}, "isochoric_specific_heat_at_298_K_J_per_g_K": 0.673, "mean_on_site_force_constant_N_per_m": {"V": 496, "S": 1210, "O": 367}, "rms_displacement_along_one_axis_at_298_K_Å": null, "rms_displacement_along_one_axis_at_0_K_Å": null, "rms_displacement_by_axis_at_298_K_Å": null}, "measured": ["Measured on VOSO4 (phase not stated): standard entropy 108 J/(mol K), or 15.429 J/(K·mol of atoms) (298 K).", "Measured on VOSO4 (phase not stated): standard entropy 26 cal/(mol K) (298 K)."], "structure": {"origin_choice": 2, "cell": {"a": 6.233, "c": 3.955}, "sites": [["V", "2c", 0.25, 0.25, 0.1258], ["S", "2a", 0.25, 0.75, 0], ["O", "2c", 0.25, 0.25, 0.7216], ["O", "8g", 0.0626, 0.7042, 0.7832]], "relaxed_in": "r²SCAN+U+rVV10 (U = 1 eV on V)", "starting_structure": "a measured one from the Crystallography Open Database"}, "ground_state": {"method": "r²SCAN+U+rVV10", "program": "dft", "energy_above_hull_meV_per_atom": 11, "magnetic_order": "ferromagnetic", "kind_of_order_is_decided_in_this_method": false}, "notes_on_the_results": {"notes": ["No mode is imaginary at the wavevectors that were calculated. Between them the interpolation dips to 24i cm⁻¹ in a few modes, which is probably its own error. Calculated directly at q = (1/8, 1/8, 1/8), where it gave 21i, the lowest mode is 53 cm⁻¹.", "The zone's boundary is listed only where a wave doubles the cell. The softest mode there has 49% of its kinetic energy on O, 28% on V and 23% on S, and moves the atoms mostly perpendicular to c.", "The displacements are unsettled and may be far off, and the sums at 50 to 200 K are less sure than the rest, since they rest on the longest waves, which the interpolation makes too soft.", "The forces are those of its calculated ferromagnetic order at 0 K.", "The remaining notes are on the crystal's structure and ground state.", "The crystal lies 11 meV per atom above another structure of this formula, a measured one (COD 1557985) in space group Pnma.", "The magnetic order is undecided, since the lowest states are too close to rank with confidence.", "The gap depends on the order: in r²SCAN+U+rVV10 and on the same k-points, another state, with opposed spins and no net moment, has a gap that is 0.32 eV wider."]}, "run_times": {"this_property": ["r²SCAN+U+rVV10 single point, 75 runs (spin-polarised): from 9 s (14 atoms, 192 k-points) to 5.4 min (112 atoms, 24 k-points) on 16 vCPUs (AMD EPYC), summing to 2.0 h.", "PBEsol+U single point, 5 runs (14 atoms, spin-polarised): from 4 s (45 k-points, light settings) to 10 s (216 k-points) on 4 vCPUs (AMD EPYC), summing to 29 s.", "PBEsol+U search for the lowest filling of the orbitals, 2 runs (14 atoms, 16 k-points, spin-polarised, light settings): 2 to 3 s each on 4 vCPUs (AMD EPYC).", "PBEsol+U relaxation (14 atoms, 54 k-points, spin-polarised, 8 steps): 10 s on 4 vCPUs (AMD EPYC).", "PBEsol+U single point with band energies (14 atoms, 216 k-points, bands at 67 k-points, spin-polarised): 7 s on 16 vCPUs (AMD EPYC).", "PBEsol+U single point with band energies, 2 runs (14 atoms, 216 k-points, spin-polarised): 9 s (bands at 13 k-points) and 12 s (bands at 19 k-points) on 4 vCPUs (AMD EPYC).", "PBEsol+U DFPT permittivity and Born charges with their ground state (14 atoms, 90 k-points, 360-point k-mesh for the field's response in a reduced basis, 896-point k-mesh for the sum of the electric susceptibility, spin-polarised): 1.8 min on 16 vCPUs (AMD EPYC).", "phonopy, phonon spectrum and thermal properties from given force constants (14 atoms): 7 s on 4 vCPUs (Intel Xeon).", "phonopy, phonon density of states from given force constants (14 atoms): 3 s on 4 vCPUs (Intel Xeon).", "phonopy, phonon dispersion from given force constants (14 atoms): 1 s on 4 vCPUs (Intel Xeon).", "Together these used 33 vCPU-hours."]}}